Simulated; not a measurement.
{"formula": "ThCoSb", "space_group": "F-43m", "property": "refractive index and optical absorption", "method": {"name": "r²SCAN with spin–orbit coupling, by independent particles, with the shift that would give HSE06's gap without the coupling, and without excitons, local fields or phonons", "program": "dft", "known_error": "In our tests it missed 15 measured gaps of compounds of Tl, Pb or Bi by 0.4 eV on average, mostly too low, and eight refractive indices were 4% too high."}, "notes": ["Each transition is smeared by 0.1 eV, which limits how well an onset is placed.", "The onsets share the error of HSE06's gap. In our tests on eight compounds of Cr, Fe, Co or Ni without moments, HSE06's gap was always wider than the measured one, by 0.5 to 2.3 eV, about as much as it lay above plain r²SCAN's.", "The remaining notes are on the crystal's structure and ground state.", "r²SCAN puts the magnetic metals Cr, Fe and Co too low in energy beside many of their compounds, so one that has been made can seem unstable, most of all where that element is among its competing phases."], "caution": "Some of these results are doubtful; see the notes after them.", "values": {"refractive_index_at_long_wavelengths": 4.19, "electronic_permittivity": 17.5, "refractive_index_at_589_nm": 6.15, "abbe_number": null, "onset_of_direct_absorption_at_1_per_μm_eV": 1.59, "onset_above_band_gap_eV": 0.54, "onset_of_direct_absorption_at_10_per_μm_eV": 1.88, "direct_absorption_at_589_nm_per_μm": 55, "efficiency_of_an_ideal_solar_cell_0.5_μm_thick_by_direct_absorption_percent": 17.8}, "structure": {"cell": {"a": 6.5}, "sites": [["Th", "4a", 0, 0, 0], ["Co", "4c", 0.25, 0.25, 0.25], ["Sb", "4b", 0.5, 0.5, 0.5]], "relaxed_in": "r²SCAN", "starting_structure": "a calculated one from the Alexandria database"}, "ground_state": {"method": "r²SCAN", "program": "dft", "energy_above_hull_meV_per_atom": 46, "magnetic_order": "none"}, "notes_on_the_results": {"notes": ["Every transition is moved up by 0.60 eV, which without the coupling would make the least direct gap 1.80 eV, as in HSE06. The coupling narrows r²SCAN's least direct gap by 0.25 eV, to 0.94 eV, which the shift makes 1.55 eV. It narrows r²SCAN's band gap by 0.09 eV, and the same change turns the 1.14 eV in HSE06 into 1.05 eV.", "Up to 9 eV, the mean ε₂, smoothed by 0.1 eV, has peaks of 29 at 2.2 eV, 29 at 3.2 eV and 18 at 5.1 eV.", "Light of 589 nm lies above the direct gap, so the index there is the real part of a complex one, which we haven't tested and which can change fast with the wavelength. The index doesn't rise from 656 nm to 486, where it is 6.12 and 4.20, so it has no Abbe number.", "Sunlight (AM1.5G) offers 45.6 mA/cm² above the band gap of 1.05 eV, of which a film 500 nm thick on a mirror, with no reflection at its front, absorbs 26.0 by direct transitions. With only the radiative loss of a perfect absorber with that gap, a film's efficiency would be 17.8%. With so indirect a gap a real film also absorbs with a phonon's help, as silicon does, and could be far more efficient.", "Without the coupling, by the same functional and shift, absorption would reach 1 per μm at 1.80 eV, which is 0.66 eV above its band gap of 1.14 eV; at 589 nm the absorption would be 72 per μm and the index 6.15; a film's efficiency would be 15.0%.", "The remaining notes are on the crystal's structure and ground state.", "Without spin–orbit coupling, a narrow gap in r²SCAN of a compound of Sb, Te, Hg or Tl can be too wide as well as too narrow."]}, "run_times": {"this_property": ["r²SCAN single point (3 atoms, 5×5×5 k-mesh): 3 s on 4 vCPUs (AMD EPYC).", "HSE06 single point with band energies (3 atoms, 6×6×6 k-mesh, bands at 4 k-points): 12 s on 16 vCPUs (Intel Xeon).", "r²SCAN+SOC single point with band energies (3 atoms, 6×6×6 k-mesh, with a search for the band edges over many further k-points): 8 s on 4 vCPUs (AMD EPYC).", "r²SCAN+SOC single point with independent-particle optics (3 atoms, 7×7×7 k-mesh, 35×35×35 k-mesh for the optics, 106 bands): 67 s on 16 vCPUs (AMD EPYC).", "r²SCAN single point with independent-particle optics (3 atoms, 7×7×7 k-mesh, 35×35×35 k-mesh for the optics, 53 bands): 36 s on 16 vCPUs (Intel Xeon).", "r²SCAN single point with independent-particle optics (3 atoms, 8×8×8 k-mesh, 53 bands, k·p interpolation between the k-points): 34 s on 4 vCPUs (AMD EPYC).", "Together these used 34 vCPU-minutes."]}}